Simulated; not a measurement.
{"formula": "Rh7Sn", "space_group": "Fm-3m", "property": "relaxed structure and formation energy", "method": {"name": "r²SCAN", "program": "dft", "known_error": "On alloys and other crystals with few anions or none in our tests, it missed measured formation enthalpies by 0.05 eV per atom and volumes by 1.5% on average. Its competing phases and elements may have used one too. Put on one zero, their energies agreed within 0.13 meV per atom in nine of ten, but about one magnetic run in fifty ended in another state."}, "notes": ["A learned potential took the relaxation's first steps, and DFT finished it. No distortion of lower symmetry was looked for, except any that an order of spins or orbitals brings, so the crystal may be unstable against one.", "The values with spin–orbit coupling rest on a further run, with no atom moved. All the others leave it out.", "The hull is built from a list of measured and predicted phases of these elements, in the same method. Most of those were relaxed by a learned potential and then loosely by DFT, which in a few left the potential's cell as it was.", "In our tests the cohesive energies of 22 transition metals missed by 0.4 eV per atom on average, and a compound carries its elements' errors in proportion.", "The states at the Fermi level are averaged over about 0.1 eV.", "A label such as Rh1 counts that element's sites, in the structure's order.", "The formation energy is relative to fcc Rh and grey Sn.", "Our list of phases has no other structure of this formula, so none was compared.", "r²SCAN puts grey tin, the reference for Sn, about 0.1 eV per atom too far below white tin, the metal (against the real difference in Mehl et al., arXiv:2010.07168). So a metal's formation energy can be about 0.1 eV too high for each Sn atom, as our fit to measured intermetallics also finds, with a wide scatter. That changes its energy above the hull only where elemental Sn is a competing phase."], "caution": "Some of these results are doubtful; see the notes after them.", "values": {"formation_energy_eV_per_atom": -0.136, "energy_above_hull_meV_per_atom": 8, "cohesive_energy_eV_per_atom": 5.3, "band_gap_eV": 0.0, "states_at_fermi_level_per_eV_per_atom": 0.91, "unenhanced_sommerfeld_coefficient_mJ_per_K2_per_mol_of_atoms": 2.14, "density_g_per_cm3": 12.11, "volume_Å3_per_atom": 14.38, "magnetic_order": "none", "list_of_orders": [{"order": "parallel spins (0.3 μB on Rh)", "energy_meV_per_magnetic_atom": -6.7}, {"order": "no moments", "energy_meV_per_magnetic_atom": 0}], "formation_energy_with_spin_orbit_eV_per_atom": -0.135, "band_gap_with_spin_orbit_eV": 0.0, "states_at_fermi_level_with_spin_orbit_per_eV_per_atom": 0.92, "dimensions_of_bonding": 3, "is_polar": false, "nearest_neighbours_Å": {"Rh–Rh": 2.73, "Rh–Sn": 2.73}, "neighbours": {"Rh1": "12 Rh at 2.73 Å [cuboctahedron]", "Rh2": "10 Rh at 2.73 Å and 2 Sn at 2.73 Å [cuboctahedron]", "Sn": "12 Rh at 2.73 Å [cuboctahedron]"}, "lowest_mixture_of_other_formulas": [{"formula": "Rh3Sn", "space_group": "I4/mmm", "share_of_atoms": 0.5, "formation_energy_eV_per_atom": -0.289, "structure_is_from": "our own calculations"}, {"formula": "Rh", "share_of_atoms": 0.5}], "energy_above_that_mixture_meV_per_atom": 8}, "structure": {"cell": {"a": 7.72}, "sites": [["Rh", "4a", 0, 0, 0], ["Rh", "24d", 0, 0.25, 0.25], ["Sn", "4b", 0.5, 0.5, 0.5]], "relaxed_in": "r²SCAN", "before_relaxation": {"source": "a calculated one from the Alexandria database", "space_group": "Fm-3m", "cell": {"a": 7.794}, "sites": [["Rh", "4a", 0, 0, 0], ["Rh", "24d", 0, 0.25, 0.25], ["Sn", "4b", 0.5, 0.5, 0.5]]}}, "notes_on_the_results": {"notes": ["The relaxed crystal is itself among the listed phases, one from Alexandria.", "This is the lowest state found from eight collinear starts. The list's distances and energies, per magnetic atom, are from rougher runs with fewer k-points, on the structure relaxed from parallel spins. With the two compared states relaxed and with the full k-points, the lowest of them loses its moments. The atoms that count as magnetic here are 1/7 of the Rh."]}, "run_times": {"relaxation_and_ground_state": ["The learned potential PET-MAD, first guess at the structure, which DFT may not use (8 atoms): 20 s on 4 vCPUs (Intel Xeon).", "r²SCAN single point, 14 runs (8 atoms): from 3 s (7×7×7 k-mesh, light settings) to 11 s (9×9×9 k-mesh, spin-polarised) on 4 vCPUs (AMD EPYC), summing to 83 s.", "r²SCAN single point, 3 runs (16 atoms, spin-polarised, light settings): from 11 s (256 k-points) to 16 s (216 k-points) on 16 vCPUs (AMD EPYC), summing to 40 s.", "r²SCAN relaxation (8 atoms, 7×7×7 k-mesh, 5 steps): 5 s on 4 vCPUs (AMD EPYC).", "r²SCAN single point with band energies (8 atoms, 7×7×7 k-mesh, bands at 72 k-points): 7 s on 4 vCPUs (AMD EPYC).", "r²SCAN single point with density of states (8 atoms, 6×6×6 k-mesh, 12×12×12 k-mesh for the density of states): 8 s on 4 vCPUs (AMD EPYC).", "r²SCAN+SOC single point with density of states (8 atoms, 6×6×6 k-mesh, 12×12×12 k-mesh for the density of states): 8 s on 16 vCPUs (AMD EPYC).", "Together these used 21 vCPU-minutes."]}}